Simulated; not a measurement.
{"formula": "Zr2ON2", "space_group": "P1", "property": "band gap", "method": {"name": "HSE06, without phonons or spin–orbit coupling, but for the values that name the coupling", "program": "dft", "known_error": "In our tests on 150 semiconductors to which it gave 1 to 4 eV, HSE06 missed the measured gap by 0.3 eV on average, and was up to about 1 eV too narrow in ionic ones."}, "notes": ["HSE06's band edges were sought on its k-mesh, at points where the ground state's bands lie at or near their edges, and where its own levels pointed to a narrower gap. So a place that symmetry doesn't fix is usually taken from those bands, and is only rough.", "Coordinates of k are in the reciprocal axes of the conventional cell."], "structure": {"cell": {"a": 8.774, "b": 8.79, "c": 8.79, "alpha": 109.49, "beta": 109.56, "gamma": 109.32}, "sites": [["Zr", "1a", 0, 0, 0], ["Zr", "1a", 0.0025, 0.5022, 0.5137], ["Zr", "1a", 0.0417, 0.324, 0.8], ["Zr", "1a", 0.2159, 0.0271, 0.7511], ["Zr", "1a", 0.2484, 0.782, 0.0385], ["Zr", "1a", 0.258, 0.2833, 0.5302], ["Zr", "1a", 0.2815, 0.5247, 0.3217], ["Zr", "1a", 0.4671, 0.2354, 0.2854], ["Zr", "1a", 0.4917, 0.0663, 0.5678], ["Zr", "1a", 0.5105, 0.5718, 0.0826], ["Zr", "1a", 0.5362, 0.8156, 0.787], ["Zr", "1a", 0.7202, 0.0344, 0.2576], ["Zr", "1a", 0.7394, 0.2707, 0.0391], ["Zr", "1a", 0.7659, 0.7898, 0.5506], ["Zr", "1a", 0.7795, 0.5301, 0.8198], ["Zr", "1a", 0.9617, 0.7491, 0.2928], ["O", "1a", 0.025, 0.5202, 0.2633], ["O", "1a", 0.0266, 0.7916, 0.0854], ["O", "1a", 0.2931, 0.3166, 0.8093], ["O", "1a", 0.4776, 0.7675, 0.9932], ["O", "1a", 0.512, 0.8105, 0.5264], ["O", "1a", 0.5237, 0.5113, 0.3015], ["O", "1a", 0.7878, 0.2691, 0.8032], ["O", "1a", 0.9792, 0.2338, 0.5079], ["N", "1a", 0.0085, 0.5496, 0.7669], ["N", "1a", 0.2084, 0.2526, 0.2672], ["N", "1a", 0.2145, 0.0091, 0.4888], ["N", "1a", 0.2411, 0.5403, 0.0731], ["N", "1a", 0.2613, 0.0147, 0.0034], ["N", "1a", 0.2824, 0.5548, 0.5858], ["N", "1a", 0.4814, 0.0418, 0.8083], ["N", "1a", 0.4887, 0.0023, 0.3095], ["N", "1a", 0.523, 0.3221, 0.574], ["N", "1a", 0.7036, 0.5069, 0.0255], ["N", "1a", 0.7208, 0.2982, 0.2812], ["N", "1a", 0.7411, 0.7366, 0.7665], ["N", "1a", 0.7591, 0.8243, 0.3109], ["N", "1a", 0.7945, 0.0529, 0.0545], ["N", "1a", 0.9764, 0.0554, 0.7761], ["N", "1a", 0.9903, 0.7478, 0.5482]], "relaxed_in": "r²SCAN", "starting_structure": "a calculated one from the Materials Project"}, "values": {"band_gap_eV": 2.81, "gap_type": "indirect", "valence_top_at": "near k = (0.26, 0.35, −0.33)", "conduction_bottom_at": "Γ", "least_direct_gap_eV": 2.94, "least_direct_gap_at": "Γ", "band_gap_with_spin_orbit_eV": 2.8}, "ground_state": {"method": "r²SCAN", "program": "dft", "energy_above_hull_meV_per_atom": 0, "band_gap_eV": 2.11, "magnetic_order": "none"}, "notes_on_the_results": {"notes": ["The gap with spin–orbit coupling is HSE06's, less the 0.01 eV that the coupling takes from the gap in r²SCAN on this structure."]}, "run_times": {"this_property": ["HSE06 single point with band energies (40 atoms, 3×3×3 k-mesh, bands at 9 k-points): 81 s on 32 vCPUs (AMD EPYC).", "r²SCAN+SOC single point with band energies (40 atoms, 3×3×3 k-mesh, with a search for the band edges over many further k-points): 4.4 min on 16 vCPUs (AMD EPYC).", "Together these used 1.9 vCPU-hours.", "Of these, the runs added for a study of the band edges with spin–orbit coupling (methods run: r²SCAN+SOC) used 71 vCPU-minutes.", "A calculation may also rest on runs that weren't added for it."]}}